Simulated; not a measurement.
{"title": "On chlorinated monoclinic HfO₂(-111), with 9.2 Cl per nm², one Hf atom takes 2 CH₃COO in exchange for the surface's halide", "sort": "ligand exchange", "process": "A model of a step in thermal atomic layer etching. Materials and reagents are varied systematically, so this pair needn't be a known or workable etch.", "surface": "chlorinated monoclinic HfO₂(-111), with 9.2 Cl per nm². The reacting atom is one of the top Hf atoms, chosen for its bonds to Cl. As prepared it has 4 O and 3 Cl as neighbours, of which no Cl is terminal. But the starting surface here is a rebuilt form that a search found, 0.76 eV below the prepared one in r²SCAN+rVV10, in which the Hf atom has already come out onto the surface, 3.2 Å from its site, and has 5 Cl and 1 O as neighbours. Some O and Cl have also changed sites.", "notation": "Each energy is that of its equation's right side less the left, so it's negative where energy is released. What isn't in square brackets is a gas.", "series": [{"series": "On chlorides, heavier halides and chlorinated surfaces, a metal atom takes 2 CH₃COO in exchange for the surface's halide", "what_changes": "the surface", "here": "chlorinated monoclinic HfO₂(-111), with 9.2 Cl per nm²"}, {"series": "On chlorinated monoclinic HfO₂(-111), with 9.2 Cl per nm², one Hf atom takes 2 of an anionic ligand in exchange for the surface's halide", "what_changes": "the ligand", "here": "CH₃COO"}, {"series": "On chlorinated monoclinic HfO₂(-111), with 9.2 Cl per nm², one Hf atom takes one CH₃COO after another", "what_changes": "their number", "here": 2}], "method": {"slab": "The slab was cut from the bulk crystal, with 3 trilayers, of which the lowest is held. Some of the top layer's O were each exchanged for two Cl, at places that were sought with the learned potential PET-MAD and ranked in r²SCAN+rVV10. Its back has the same ending, which is held too. For this record DFT relaxed all but the 42 held atoms of the slab's 120 (Hf₃₆O₆₀Cl₂₄), in a periodic cell of 11.87 by 12.09 Å at 114° (1.31 nm²) that is 30 Å high.", "dft": "Plane-wave PAW DFT in our DFT code, with a cutoff of 570 eV (around which the plane waves fade out), the Γ point alone, Gaussian smearing of 0.02 eV and a dipole correction. Each gas is one molecule in a box, at the same cutoff. Structures were converged on r²SCAN+rVV10's own forces, to 0.03 eV/Å unless a doubt says otherwise, by our optimiser, in which a learned potential only chooses the next point. Each energy is then a single point with a search for lower electronic states, magnetic ones included. The values in HSE06-D3(BJ), rev-vdW-DF2, RPBE and ωB97M-V are such single points on r²SCAN+rVV10's structures, and not those methods' own minima or saddles. RPBE has no dispersion term, so can put a state that dispersion binds, as it does a large adsorbed molecule, far too high.", "search": "Each changed surface was searched with the potential PET-MAD-S 1.6, learned from r²SCAN without spin, with D3(BJ) added, in 288 to 528 relaxations from random starts, short hot dynamics, ligands placed anew and hops of anions. Only forms in which every ligand is whole and bonded to the reacting atom, and no other metal atom has moved by over 1.6 Å, were counted. Those counts include a deeper search, from new starts and with more moves of anions, for the starting surface, the surface with 1 CH₃COO on its Hf atom and 1 Cl fewer, the surface with 2 CH₃COO on its Hf atom and 2 Cl fewer and the surface without its Hf atom and 4 Cl. The prepared surface stays the start unless DFT puts another form over 0.1 eV lower. The vacancy was also searched without the limit on moves, which gained 0.1 eV at most. More starts were then made from these states' forms and their relatives' (with other ligands, or more or fewer, on this slab or a like one), and most were first relaxed and ranked with a second learned potential. Such a start led DFT to the given form of [the starting surface], [the surface with 1 CH₃COO on its Hf atom and 1 Cl fewer] and [the surface with 2 CH₃COO on its Hf atom and 2 Cl fewer]. This record's counts and times leave out that ranking, and the starts that weren't kept. Molecules' shapes and spins were searched with the learned potential OrbMol-v2. DFT relaxed the lowest one or few of each, and its own lowest is given. A lower form may exist."}, "known_errors": ["This sort missed our check against the temperatures at which chlorosilanes and TiCl₄ begin to etch fluoride powders, which tests only an order. Over 17 cases, the energy of an atom's whole removal from one flat face in r²SCAN+rVV10 put 28 of 38 like pairs (74%) in the measured order, where the mark was 75% and chance gives 50%. Those cases rest on seven slabs, and no other ligand or sort of surface was tested.", "A search with twice the effort and another seed led DFT to a form of one of the changed surfaces over 0.1 eV lower in 11 of 46 repeated cases (by up to 1.33 eV). Those repeats were made without any deeper search. On halides, slabs with 1.5 to 2.1 times the atoms changed 12 cases' energies by 0.076 eV on average (2.1% of their mean size), and by at most 0.22. VASP, on the same structures and where it found the same total moments, changed 26 cases' energies by 0.035 eV on average (1.3% of their mean size), and by at most 0.18. A finer k-mesh changed 24 cases' energies by 0.007 eV on average (0.2% of their mean size), and by at most 0.08.", "With two or more ligands on the atom, one search alone can miss a far lower form. ", "Molecules and crystals passed our check of the changes between like cases, against measured or tabulated enthalpies, which include the vibrations that these energies lack. r²SCAN+rVV10's mean errors, with their shares of the enthalpies' mean size, were 0.17 eV (5%) for 19 sublimations of halides, 0.10 eV (9%) for 13 gaseous dimers and adducts, 0.31 eV (33%) for 9 gas reactions that each exchange two to four F for Cl (half of it from InF₃ alone) and 0.33 eV (35%) for 4 reactions that form gaseous acetylacetonates. In the first two groups its values mostly lie above the enthalpies. On r²SCAN+rVV10's structures the four shares were 4, 8, 50 and 52% in HSE06-D3(BJ); 11, 10, 39 and 46% in rev-vdW-DF2; 43, 42, 41 and 53% in RPBE; 4, 5, 35 and 24% in ωB97M-V.", "Energies are electronic ones, extrapolated to no smearing, with no zero-point, thermal or entropy terms and no spin–orbit coupling. They hold for this slab and coverage, and the slab's size wasn't varied for this case.", "These are differences between minima. No barrier was calculated, nor any decomposition of the ligands, and each gas is the one written molecule, though some would condense or form larger ones."], "doubts": ["Its Cl are crowded, as close as about 3 Å, so taking one off also releases strain.", "Some of these results are doubtful; see the notes after them."], "values": [{"quantity": "energy to take up the last ligand from its acid", "definition": "[the surface with 1 CH₃COO on its Hf atom and 1 Cl fewer] + CH₃COOH → [the surface with 2 CH₃COO on its Hf atom and 2 Cl fewer] + HCl", "eV": {"r²SCAN+rVV10": -0.61, "HSE06-D3(BJ)": -0.57, "rev-vdW-DF2": -0.6, "RPBE": -0.33, "ωB97M-V": -0.61}, "agreement": "The 4 methods with dispersion agree on the sign, and span 0.04 eV, or 7% of r²SCAN+rVV10's value. RPBE, without dispersion, has the same sign as r²SCAN+rVV10."}, {"quantity": "energy for the atom to leave with its ligands", "definition": "[the surface with 2 CH₃COO on its Hf atom and 2 Cl fewer] → [the surface without its Hf atom and 4 Cl] + HfCl₂(CH₃COO)₂", "eV": {"r²SCAN+rVV10": 3.41, "HSE06-D3(BJ)": 3.64, "rev-vdW-DF2": 2.91, "ωB97M-V": 3.68}}, {"quantity": "energy for the atom to leave as its plain halide", "definition": "[the starting surface] → [the surface without its Hf atom and 4 Cl] + HfCl₄", "eV": {"r²SCAN+rVV10": 2.27, "HSE06-D3(BJ)": 2.53, "rev-vdW-DF2": 1.85, "RPBE": 0.02, "ωB97M-V": 2.51}, "agreement": "The 4 methods with dispersion agree on the sign, and span 0.68 eV, or 30% of r²SCAN+rVV10's value."}, {"quantity": "energy of the whole removal from this site", "definition": "[the starting surface] + 2 CH₃COOH → [the surface without its Hf atom and 4 Cl] + HfCl₂(CH₃COO)₂ + 2 HCl", "eV": {"r²SCAN+rVV10": 2.01, "HSE06-D3(BJ)": 2.44, "rev-vdW-DF2": 1.71, "ωB97M-V": 2.19}}], "notes": ["With 1 CH₃COO, 1 of the surface's own O has changed site. That state's energy includes this, on which the methods can differ much.", "With 1 CH₃COO, the Hf atom has moved 3.6 Å from its place in the rebuilt surface.", "With 2 CH₃COO, 1 of the surface's own O has changed site. That state's energy includes this, on which the methods can differ much.", "With 2 CH₃COO, the Hf atom has moved 4.1 Å from its place in the rebuilt surface.", "Around the vacancy, 1 of the surface's own O has changed site. That state's energy includes this, on which the methods can differ much."], "states": {"about": "All of these are r²SCAN+rVV10's, unless a key names another method. An atom's number is its place in the cell, and a bonded neighbour is any atom within about 1.3 times the sum of the covalent radii. A slab's gap and edges are those of the whole thin slab at its k-points, surface states and underside included, so they aren't the material's own. Where a molecule has no bound empty level, its LUMO is a state of its box. The dipole is the whole cell's, and is positive where its positive end is on top. Numbers differ from state to state. Positions are those of the reacting atom, its ligands and their bonded neighbours, or of the atoms around a vacancy, with the vacuum along +z.", "each": [{"state": "the starting surface", "formula": "Hf₃₆O₆₀Cl₂₄", "other_starts_relaxed_by_dft_lie_higher_by_eV": [0.72, 0.72, 0.75, 0.76], "bonded_neighbours_Å": {"Hf107": "O104 2.06, Cl109 2.29, Cl110 2.34, Cl120 2.50, Cl114 2.52, Cl116 2.86"}, "bonds_that_tie_it_to_the_surface_Å": {"Hf107": [2.06, 2.5, 2.52, 2.86]}, "bader_charges_e": {"Hf107": 2.5}, "gap_eV": {"r²SCAN+rVV10": 3.55, "HSE06-D3(BJ)": 4.51}, "band_edges_from_the_vacuum_eV": {"r²SCAN+rVV10": {"highest_filled": -7.9, "lowest_empty": -4.36}, "HSE06-D3(BJ)": {"highest_filled": -8.5, "lowest_empty": -4.0}}, "dipole_e_Å": -0.1, "positions_Å": "O104 6.71 9.08 15.71; Hf107 6.29 8.54 17.65; Cl109 7.94 8.76 19.23; Cl110 4.61 7.65 19.00; Cl114 7.03 6.25 16.92; Cl116 3.93 8.69 16.04; Cl120 5.54 10.93 17.63"}, {"state": "the surface with 1 CH₃COO on its Hf atom and 1 Cl fewer", "formula": "Hf₃₆C₂H₃O₆₂Cl₂₃", "other_starts_relaxed_by_dft_lie_higher_by_eV": [0.58, 0.6, 0.61, 0.81, 1.02, 1.02, 1.09], "bonded_neighbours_Å": {"Hf107": "O97 2.04, O123 2.11, Cl115 2.37, Cl117 2.42, Cl110 2.48, Cl113 2.51"}, "bonds_that_tie_it_to_the_surface_Å": {"Hf107": [2.04, 2.42, 2.48, 2.51]}, "ligands'_bonds_to_metal_atoms_Å": ["CH₃COO: O120–Hf88 2.27, O120–Hf101 2.20, O123–Hf107 2.11"], "rise_from_its_starting_place_Å": -0.24, "bader_charges_e": {"Hf107": 2.59, "O120": -1.32, "O123": -1.3, "sum over the ligands": -0.72}, "gap_eV": {"r²SCAN+rVV10": 3.23, "HSE06-D3(BJ)": 4.19}, "dipole_e_Å": 0.3}, {"state": "the surface with 2 CH₃COO on its Hf atom and 2 Cl fewer", "formula": "Hf₃₆C₄H₆O₆₄Cl₂₂", "other_starts_relaxed_by_dft_lie_higher_by_eV": [0.51, 0.51, 0.59, 1.09, 1.17, 1.26, 1.26], "bonded_neighbours_Å": {"Hf107": "O97 2.02, O122 2.10, O129 2.36, Cl117 2.36, Cl115 2.39, Cl110 2.57"}, "bonds_that_tie_it_to_the_surface_Å": {"Hf107": [2.02, 2.57]}, "ligands'_bonds_to_metal_atoms_Å": ["CH₃COO: O119–Hf89 2.07, O122–Hf107 2.10", "CH₃COO: O126–Hf102 2.15, O129–Hf95 2.34, O129–Hf107 2.36"], "rise_from_its_starting_place_Å": 0.14, "bader_charges_e": {"Hf107": 2.59, "O119": -1.31, "O122": -1.27, "O126": -1.28, "O129": -1.3, "sum over the ligands": -1.42}, "gap_eV": {"r²SCAN+rVV10": 3.63, "HSE06-D3(BJ)": 4.61}, "band_edges_from_the_vacuum_eV": {"r²SCAN+rVV10": {"highest_filled": -7.11, "lowest_empty": -3.48}, "HSE06-D3(BJ)": {"highest_filled": -7.71, "lowest_empty": -3.1}}, "dipole_e_Å": 0.54, "positions_Å": "Hf89 7.82 5.37 14.58; Hf95 1.98 5.72 14.69; O97 3.71 5.11 15.78; Hf102 -1.08 6.90 14.90; Hf107 3.79 5.35 17.79; Cl110 4.99 3.09 17.45; Cl115 3.70 7.45 18.92; Cl117 2.57 4.07 19.35; O119 6.99 5.89 16.40; C120 6.91 5.89 17.67; C121 8.12 6.18 18.49; O122 5.81 5.71 18.25; H123 8.04 5.71 19.46; H124 9.02 5.87 17.97; H125 8.16 7.26 18.63; O126 -0.42 6.79 16.94; C127 0.63 6.54 17.58; C128 0.59 6.82 19.04; O129 1.70 6.09 16.99; H130 0.84 7.88 19.17; H131 -0.44 6.68 19.38; H132 1.29 6.23 19.62"}, {"state": "CH₃COOH", "formula": "C₂H₄O₂", "bonded_neighbours_Å": {"H1": "O2 0.97"}, "bader_charges_e": {"H1": 0.59, "O5": -1.23}}, {"state": "HCl", "formula": "HCl", "bonded_neighbours_Å": {"H1": "Cl2 1.28"}, "bader_charges_e": {"H1": 0.29, "Cl2": -0.29}}, {"state": "the surface without its Hf atom and 4 Cl", "formula": "Hf₃₅O₆₀Cl₂₀", "other_starts_relaxed_by_dft_lie_higher_by_eV": [0.0, 0.34, 0.34, 0.5], "bonded_neighbours_Å": {"Cl115": "Hf94 2.48, Hf101 2.60", "O104": "Hf88 1.93, Hf101 1.98", "Hf101": "O104 1.98, O98 1.98, O77 2.00, O93 2.15, O87 2.29, Cl115 2.60", "Hf94": "O99 2.06, O85 2.11, O82 2.12, O93 2.16, O73 2.22, Cl115 2.48, Cl111 2.68", "Cl108": "Hf59 2.53, Hf89 2.55", "Cl109": "Hf95 2.54, Hf100 2.62", "Hf89": "O105 2.04, O80 2.05, O85 2.20, O83 2.25, O71 2.34, Cl114 2.38, Cl108 2.55", "Hf88": "O104 1.93, O84 2.08, O92 2.14, O79 2.20, O72 2.24, O87 2.26, Cl113 2.69"}, "gap_eV": {"r²SCAN+rVV10": 3.48, "HSE06-D3(BJ)": 4.45}, "dipole_e_Å": 0.34, "positions_Å": "Hf88 2.24 9.04 14.48; Hf89 7.80 5.41 14.71; Hf94 8.46 9.37 14.71; Hf101 5.12 10.62 14.81; O104 3.85 9.27 15.52; Cl108 5.81 6.82 13.96; Cl109 3.71 5.14 16.27; Cl115 6.57 9.03 16.29"}, {"state": "HfCl₂(CH₃COO)₂", "formula": "HfC₄H₆O₄Cl₂", "other_starts_relaxed_by_dft_lie_higher_by_eV": [0.14], "bonded_neighbours_Å": {"Hf1": "O11 2.11, O4 2.11, O7 2.23, O14 2.23, Cl2 2.34, Cl3 2.34, C5 2.54, C12 2.54"}, "bader_charges_e": {"Hf1": 2.61, "Cl2": -0.64, "Cl3": -0.64, "O4": -1.24, "O7": -1.24, "O11": -1.24, "O14": -1.24}, "homo_lumo_gap_eV": {"r²SCAN+rVV10": 5.27, "HSE06-D3(BJ)": 6.3}, "positions_Å": "Hf1 8.05 7.96 9.53; Cl2 10.10 6.88 9.20; Cl3 6.47 6.30 9.06; O4 7.78 8.05 11.62; C5 8.49 9.11 11.75; C6 8.66 9.74 13.09; O7 9.01 9.60 10.71; H8 9.47 10.46 13.08; H9 8.82 8.97 13.84; H10 7.73 10.25 13.34; O11 8.09 9.21 7.83; C12 7.08 9.91 8.22; C13 6.59 11.04 7.39; O14 6.54 9.59 9.32; H15 7.36 11.81 7.37; H16 6.46 10.70 6.36; H17 5.67 11.44 7.79"}, {"state": "HfCl₄", "formula": "HfCl₄", "bonded_neighbours_Å": {"Hf1": "Cl5 2.30, Cl4 2.30, Cl2 2.30, Cl3 2.30"}, "bader_charges_e": {"Hf1": 2.39, "Cl5": -0.6}}]}, "notes_on_the_results": {"doubts": ["In the surface with 2 CH₃COO on its Hf atom and 2 Cl fewer the ligands come within 2.8 Å of their periodic images, so its energy is that of a crowded layer."]}, "run_times": ["r²SCAN+rVV10 relaxation in our DFT code, with the learned potential PET-MAD choosing the steps, 33 runs (115 to 132 atoms): 49 to 269 s each on 16 vCPUs (AMD EPYC, AMD EPYC 9755, Intel Xeon).", "r²SCAN+rVV10 single point in our DFT code, with a search for lower electronic states, 33 runs (115 to 132 atoms): 109 to 671 s each on 16 vCPUs (AMD EPYC, AMD EPYC 9755, Intel Xeon, Intel Xeon 6975P-C).", "search for low forms with the learned potential PET-MAD and D3(BJ), 6 runs (115 to 132 atoms): 1,107 to 3,433 s each on 16 vCPUs (AMD EPYC, Intel Xeon).", "search for low forms with the learned potential PET-MAD and D3(BJ), 3 runs (115 to 120 atoms): 1,703 to 2,134 s each on 32 vCPUs (AMD EPYC, Intel Xeon).", "rev-vdW-DF2 single point in our DFT code, with a search for lower electronic states, 5 runs (115 to 132 atoms): 59 to 221 s each on 16 vCPUs (AMD EPYC, AMD EPYC 9755).", "RPBE single point in our DFT code, with a search for lower electronic states, 5 runs (115 to 132 atoms): 42 to 152 s each on 16 vCPUs (AMD EPYC, AMD EPYC 9755).", "HSE06-D3(BJ) single point in our DFT code, with a search for lower electronic states, 3 runs (120 to 132 atoms): 22 to 33 s each on one H100.", "ωB97M-V single point in our DFT code, with a search for lower electronic states, 3 runs (120 to 132 atoms): 75 to 87 s each on one H100.", "search for a molecule's low forms with the learned potential OrbMol-v2, 4 runs (2 to 17 atoms): 9 to 96 s each on 8 vCPUs (AMD EPYC, Intel Xeon).", "r²SCAN+rVV10 relaxation of a molecule in our DFT code, with the learned potential OrbMol-v2 choosing the steps, 5 runs (2 to 17 atoms): 13 to 97 s each on 16 vCPUs (AMD EPYC, Intel Xeon).", "r²SCAN+rVV10 single point of a molecule in our DFT code, with a search for lower electronic states, 3 runs (2 to 8 atoms): 37 to 41 s each on 8 vCPUs (AMD EPYC).", "rev-vdW-DF2 single point of a molecule in our DFT code, with a search for lower electronic states, 3 runs (2 to 8 atoms): 21 to 25 s each on 8 vCPUs (AMD EPYC).", "RPBE single point of a molecule in our DFT code, with a search for lower electronic states, 3 runs (2 to 8 atoms): 9 to 12 s each on 8 vCPUs (AMD EPYC).", "HSE06-D3(BJ) single point of a molecule in our DFT code, with a search for lower electronic states, 2 runs (2 to 8 atoms): 17 to 28 s each on 8 vCPUs (AMD EPYC).", "ωB97M-V single point of a molecule in our DFT code, with a search for lower electronic states, 2 runs (2 to 8 atoms): 60 to 117 s each on 8 vCPUs (AMD EPYC).", "HSE06-D3(BJ) single point in our DFT code, with a search for lower electronic states (115 atoms): 23 s on one H200.", "ωB97M-V single point in our DFT code, with a search for lower electronic states (115 atoms): 60 s on one H200.", "r²SCAN+rVV10 single point of a molecule in our DFT code, with a search for lower electronic states, 2 runs (17 atoms): 101 to 102 s each on 16 vCPUs (AMD EPYC 9755).", "rev-vdW-DF2 single point of a molecule in our DFT code, with a search for lower electronic states (17 atoms): 66 s on 16 vCPUs (AMD EPYC 9755).", "RPBE single point of a molecule in our DFT code, with a search for lower electronic states (17 atoms): 54 s on 16 vCPUs (Intel Xeon).", "HSE06-D3(BJ) single point of a molecule in our DFT code, with a search for lower electronic states, 2 runs (5 to 17 atoms): 12 s each on one H100.", "ωB97M-V single point of a molecule in our DFT code, with a search for lower electronic states (17 atoms): 24 s on one H100.", "ωB97M-V single point of a molecule in our DFT code, with a search for lower electronic states (5 atoms): 16 s on one H200.", "HSE06-D3(BJ) single point in our DFT code, with a search for lower electronic states (115 atoms): 547 s on 16 vCPUs (AMD EPYC).", "ωB97M-V single point in our DFT code, with a search for lower electronic states (115 atoms): 2,744 s on 16 vCPUs (AMD EPYC)."]}